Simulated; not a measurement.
{"formula": "ZrSi2", "space_group": "Cmcm", "property": "relaxed structure and ground state", "method": {"name": "vdW-DF-cx", "program": "VASP 6.6.1", "in_general": "The crystal is relaxed with density functional theory in VASP, a plane-wave PAW code, using vdW-DF-cx, a nonlocal van der Waals functional, with spin. DFT starts from a learned potential's guess (PET-MAD or PET-OMat) where that lies near the starting structure, and from the starting structure too where the guess goes far. A few collinear magnetic orders are tried wherever a moment survives, and the relaxation keeps the starting symmetry unless such an order lowers it. All this is at 0 K, for perfectly ordered crystals, without zero-point energy, spin–orbit coupling or a Hubbard U. VASP gives the energies, forces and stresses, and our own optimiser moves the atoms and the cell, with the stress corrected for the finite cutoff."}, "values": {"volume_Å3_per_atom": 16.52, "density_g_per_cm3": 4.94, "formation_energy_eV_per_atom": -0.731, "band_gap_eV": 0.0, "magnetic_order": "none"}, "structure": {"cell": {"a": 3.687, "b": 14.675, "c": 3.665}, "sites": [["Zr", "4c", 0, 0.1051, 0.25], ["Si", "4c", 0, 0.4462, 0.25], ["Si", "4c", 0, 0.7497, 0.25]], "relaxed_in": "vdW-DF-cx", "starting_structure": "a measured one from the Crystallography Open Database", "before_relaxation": {"space_group": "Cmcm", "cell": {"a": 3.706, "b": 14.735, "c": 3.672}, "sites": [["Zr", "4c", 0, 0.1054, 0.25], ["Si", "4c", 0, 0.4478, 0.25], ["Si", "4c", 0, 0.7504, 0.25]]}}, "measured": ["Measured at an unlisted temperature: a = 3.706 Å, b = 14.735 Å and c = 3.672 Å (Zatorska et al., Journal of Alloys and Compounds 346, 154, 2002; COD 1532424). The relaxed volume is 1.1% smaller. In the measured cell, the relaxed fractional coordinates put every atom within 0.03 Å of its measured place."], "notes_on_the_results": {"notes": ["Relaxed ZrSi₂: space group Cmcm, 6 atoms in the primitive cell, 16.52 Å³ per atom, 4.94 g/cm³", "Neighbours: Zr has 10 Si (4 at 2.71, 4 at 2.81 and 2 at 2.97 Å) and 6 Zr (2 at 3.59, 2 at 3.66 and 2 at 3.69 Å). Si1 has 2 Si at 2.42 Å (99° apart) and 6 Zr (4 at 2.71 and 2 at 2.97 Å). Si2 has 4 Si at 2.60 Å and 4 Zr at 2.81 Å.", "Formation energy: −0.731 eV per atom, from hcp Zr (space group P6_3/mmc) and Si (space group Fd-3m).", "Magnetism: no moments. No lower state came from starting with parallel spins.", "Band gap (vdW-DF-cx): none, so it is a metal. Its electrons could fill whole bands, but these overlap the next by at least 1.02 eV. The density of states at the Fermi level, averaged over about 0.1 eV, is 0.22 per eV per atom."]}, "run_times": {"this_calculation": ["VASP, vdW-DF-cx single point, 4 runs (6 atoms): from 28 s (48 k-points, spin-polarised, light settings) to 71 s (448 k-points) on 16 vCPUs (AMD EPYC), summing to 3.1 min.", "The learned potential PET-OMat, finite-difference Hessian to precondition DFT's relaxation, 2 runs (6 atoms): 9 to 11 s each on 4 vCPUs (Intel Xeon).", "VASP, vdW-DF-cx relaxation, 2 runs (6 atoms): 2.3 min (216 k-points, 4 steps) and 3.0 min (448 k-points, 3 steps) on 16 vCPUs (AMD EPYC).", "VASP, vdW-DF-cx single point with band energies (6 atoms, 448 k-points, bands at 214 k-points): 67 s on 16 vCPUs (Intel Xeon).", "Together these used 2.6 vCPU-hours."]}}